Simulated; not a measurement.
{"formula": "Rh3B", "space_group": "Cmcm", "property": "orbital make-up of the electronic states", "method": {"name": "r²SCAN, with Löwdin's projections of the states", "program": "our DFT code", "known_error": "In our tests on 61 crystals, our DFT code and VASP agreed within 0.05 eV on a centre and 1 point on a share nine times in ten, but another choice of orbitals often changes a share by 10 to 60% of itself, and typically moves a centre by 0.1 eV, or by 0.3 for an early metal's d and 0.7 for a metal's p."}, "notes": ["Our DFT code projects the states on free atoms' orbitals, made orthogonal by Löwdin's method, and our own script averages over energy, so counts and shares are approximate.", "A shell's centre is the mean energy of the middle 80% of its filled states, over all its element's atoms, and its marks are the means around their 10% and 90% points. Its count includes its share of the bonds, so a formally empty shell has one too.", "Energies are from the Fermi level, and states are counted down to −12 eV, or −17 for B 2p. A shell may have gaps between its marks, so its centre is a mean and needn't be a level. Weight in a distant band can pull a mark far out, and the centre too.", "Densities of states are of both spins, and are converged to about 5%, except beside narrow peaks and in dips. Those at the Fermi level are averaged over about 0.1 eV, so beside a steep edge they take in its tail.", "The rest of the states lies in shells that aren't named, such as most elements' outer s, or in no orbital, as between the atoms. Most metals' empty p shells aren't projected on, so their neighbours' counts and shares take in part of that weight."], "caution": "The crystal's structure or ground state is in some doubt; see the notes after the results.", "values": {"filled_shells": {"Rh 4d": {"electrons_per_atom": 8.2, "centre_eV": -3.04, "lower_mark_eV": -5.8, "upper_mark_eV": -0.6}, "B 2p": {"electrons_per_atom": 2.3, "centre_eV": -5.01, "lower_mark_eV": -6.7, "upper_mark_eV": -2.0}}, "states_at_the_fermi_level_per_eV_per_atom": 0.96, "mean_states_per_eV_per_atom_in_ranges_from_the_fermi_level": {"−1.5 to 0 eV": 1.03, "−0.3 to 0 eV": 1.13, "0 to 0.3 eV": 0.91, "0 to 1.5 eV": 0.58}, "shares_at_the_fermi_level_percent": {"Rh 4d": 94, "B 2p": 2, "the rest": 4}, "states_at_the_fermi_level_per_eV_per_atom_of_its_element": {"Rh 4d": 1.2, "B 2p": 0.077}}, "structure": {"cell": {"a": 2.787, "b": 8.974, "c": 7.667}, "sites": [["Rh", "4c", 0, 0.0896, 0.25], ["Rh", "8f", 0, 0.3662, 0.072], ["B", "4c", 0, 0.7711, 0.25]], "relaxed_in": "r²SCAN", "starting_structure": "a calculated one, made by putting other elements into a structure from the Materials Project or the Crystallography Open Database and relaxing it with the learned potential PET-OMat"}, "ground_state": {"method": "r²SCAN", "program": "our DFT code", "energy_above_hull_meV_per_atom": 21, "magnetic_order": "ferromagnetic"}, "notes_on_the_results": {"notes": ["Within 1.5 eV of the Fermi level the density of states, per eV and atom and averaged over about 0.1 eV, is highest (1.23) at −0.30 eV. Within 1.5 eV of the Fermi level it is lowest (0.31) at +1.40 eV.", "The remaining notes are on the crystal's structure and ground state.", "DFT often gives a metal weak moments that the real one lacks, so this one's may not be real.", "The ground state leaves out spin–orbit coupling, which is strong on Rh, and can change or remove the moments, and with them the order and any gap."]}, "run_times": {"this_property": ["Our DFT code, r²SCAN single point with density of states, 2 runs (8 atoms, 5,625-point k-mesh for the density of states, spin-polarised): 60 s (845 k-points) and 1.9 min (2,800 k-points) on 16 vCPUs (AMD EPYC)."]}}